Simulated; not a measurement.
{"formula": "Li4RhOsO6", "space_group": "C2", "property": "Mössbauer parameters", "of": {"nucleus": "189Os"}, "method": {"name": "r²SCAN", "program": "dft", "known_error": "These runs use the DFT code's usual PAW data, as the ground state did."}, "notes": ["The parameters are for atoms at rest. Velocities are for the γ ray of 36.2 keV. The coupling is eQVzz, for the ground level's tabulated quadrupole moment Q of +860 mb (Stone, IAEA, INDC(NDS)-0833, 2021).", "The hyperfine field rests on the calculated magnetic order, leaves out its orbital and dipolar parts, which can be as large, and isn't given as a value. It has hardly been tested at this nucleus, and may be several times off.", "The isomer shift is against a source of ¹⁸⁹Ir, from the density at the nucleus by a straight line that is fitted to the measured shifts of 5 sites. So few sites, none of them in an alloy, make the known error itself unsure, and three of them are complex ions, which we calculated in salts of our own choice. We haven't compared this nucleus's calculated couplings with measured ones.", "Spin–orbit coupling is left out, which can move the gradients at and beside Os. In our tests it moved some heavy elements' by next to nothing, and Bi's in Bi₂Se₃ by over half.", "The gradients are those of the magnetic state, whose order, uneven filling of the orbitals or slight distortion can give a site a gradient or an asymmetry that the structure's symmetry forbids.", "The gradient at Os depends on how its open d shell is filled, which spin–orbit coupling, left out here, can change. In our tests on four salts of Fe with nearly degenerate d orbitals, the splittings were mostly 1.6 to 3 times too large.", "The remaining notes are on the crystal's structure and ground state.", "With spin–orbit coupling a gap in r²SCAN is usually too narrow, so it needn't be nearer the real one than the gap without.", "The magnetic orders were compared without spin–orbit coupling, which is strong on Os, and can change which is lowest.", "r²SCAN can choose the wrong magnetic order, or give one to a crystal that really has none."], "caution": "The crystal's structure or ground state is in some doubt; see the notes after the results.", "structure": {"cell": {"a": 5.108, "b": 8.832, "c": 5.101, "beta": 109.56}, "sites": [["Li", "2a", 0, 0, 0], ["Li", "2a", 0, 0.3203, 0], ["Li", "2a", 0, 0.6681, 0], ["Li", "2b", 0, 0.1622, 0.5], ["Rh", "2b", 0, 0.8292, 0.5], ["Os", "2b", 0, 0.496, 0.5], ["O", "4c", 0.2337, 0.6568, 0.7377], ["O", "4c", 0.2407, 0.4925, 0.2669], ["O", "4c", 0.2431, 0.3385, 0.7355]], "relaxed_in": "r²SCAN", "starting_structure": "a calculated one from the Open Quantum Materials Database"}, "values": {"sites": {"Os": {"isomer_shift_mm_per_s": -0.12, "quadrupole_coupling_mm_per_s": -1.81, "Vzz_1e21_V_per_m2": -2.54, "asymmetry": 0.14, "Vzz_axis": "towards a neighbouring O", "contact_hyperfine_field_T": null}}}, "ground_state": {"method": "r²SCAN", "program": "dft", "energy_above_hull_meV_per_atom": 0, "magnetic_order": "antiferromagnetic"}, "notes_on_the_results": {"notes": ["At Os the calculation gives a contact hyperfine field of size 99.5 T.", "By Löwdin's projections in the DFT code, Os's d orbitals hold 5.78 electrons, and dxy + dx²−y² − (dxz + dyz)/2 − dz² is 0.00, with z along the axis of Vzz. These counts move charge from anions to cations, so they compare only between sites with like neighbours, and to about 0.03 electron. A positive imbalance makes Vzz more positive, but uneven p orbitals, which aren't counted, often outweigh it.", "The remaining notes are on the crystal's structure and ground state.", "Without a U, the gap in r²SCAN of a compound with moments on an open d shell can be several times too narrow."]}, "run_times": {"this_property": ["r²SCAN single point with electric field gradients (24 atoms, 225 k-points, spin-polarised): 2.8 min on 4 vCPUs (Intel Xeon).", "r²SCAN single point (24 atoms, 225 k-points, spin-polarised): 18 s on 16 vCPUs (AMD EPYC).", "Together these used 16 vCPU-minutes."]}}